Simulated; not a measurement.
{"material": "bilayer NbTe₂", "family": "van der Waals bilayers", "design": {"layer": "NbTe2"}, "joint": "bilayer NbTe₂", "method": "Two layers in vacuum, at 0 K, with their atoms and lattice relaxed in r²SCAN+rVV10 (PAW, 500 eV, and 700 eV for the lattice). They are also pressed up to 1.2 Å closer and relaxed again, and the lower minimum is kept. Stiffnesses are those between the layers' centres of mass, with each plane of atoms free to move as a whole, and that for shear is the mean of two directions. The parted layers keep the joint's lattice. Where a crystal has two unlike gaps that alternate, only one is calculated. Band gaps are found on a k-mesh, where any spin–orbit shift is r²SCAN's, and any shift to HSE06 is interpolated from a mesh that may be coarser. Energies and forces have no spin–orbit coupling or dipole correction. No other stacking, magnetic order or charge-density wave is sought.", "check_against_measurements": {"summary": "Against the shear modes of few-layer graphene, hBN and 18 stacks of chalcogenides, measured by Raman scattering or pump and probe, the mean shear stiffness was 38% off in a change between two of them, and it met the check's bar only without Bi₂Te₃ (Zhao et al., 2014), which had been set aside beforehand. It was too low in every case, and by 26 to 62% in the tellurides, among them MnBi₂Te₄ (Bartram et al., 2022), the only magnet or ternary, and one crystal's softer direction was threefold off (Froehlicher et al., 2017). Against breathing modes the normal stiffness was too low in 17 of 20 crystals, and most of its error is from Bi₂Te₃ and MnBi₂Te₄, whose measurements others contradict. The gap was 0.15 Å wider on average than 26 bulk crystals' (Crystallography Open Database), or 0.08 Å without the four whose outermost atoms are pnictogens. The work of separation missed its bar, and at 0.19 J/m² off in a change did no better than predicting none.", "properties": {"shear stiffness": {"bar": "met", "least_change_taken_as_resolved": "40%"}, "normal stiffness": {"bar": "missed, with an error in a change of 76% on all 20 crystals, against a bar of 28%, and 104% for predicting no change", "least_change_taken_as_resolved": "80%"}, "gap between the layers": {"bar": "missed, with an error in a change of 0.33 Å, against a bar of 0.15, and 0.64 for predicting no change", "least_change_taken_as_resolved": "0.35 Å"}}, "failed": {"work of separation": "an error in a change of 0.19 J/m², against a bar of 0.10 and 0.19 for predicting no change"}}, "start": "The layers began as they lie in a library's structure of the crystal, which a learned potential had relaxed. Their gap began at 2.86 Å. Once relaxed, they were pressed 1.1 Å closer and relaxed again, which led to the same energy, within 0.002 J/m².", "spins": "The calculation has no spin polarisation.", "k_mesh": [15, 6], "values": {"normal_stiffness_GPa_per_nm": 75.6, "breathing_mode_per_cm": 29.4, "breathing_mode_share_of_rigid_motion": 0.99, "shear_stiffness_GPa_per_nm": 29.8, "shear_modes_per_cm": [16.9, 19.8], "gap_between_outermost_nuclei_angstrom": 2.687, "nearest_atoms": "Te–Te", "nearest_distance_angstrom": 3.58, "work_of_separation_J_per_m2": 0.473, "rigid_pull_angstrom_and_J_per_m2": [[-0.36, 0.0729], [-0.18, 0.0154], [0.0, 0.0], [0.18, 0.0111], [0.36, 0.0381], [0.54, 0.0737], [0.72, 0.1131], [0.9, 0.1528], [1.08, 0.1909]], "one_layer_as_it_lies_in_the_joint": {"method": "r²SCAN+rVV10 without spin–orbit coupling", "band_gap_eV": 0}, "bilayer": {"method": "r²SCAN+rVV10 without spin–orbit coupling", "band_gap_eV": 0}}, "structure_before_relaxing": {"lattice_angstrom": [[3.7006, 0.0, 0.0], [-1.8503, 9.8041, 0.0], [0.0, 0.0, 25.92]], "symbols": ["Nb", "Nb", "Te", "Te", "Te", "Nb", "Te", "Te", "Te", "Nb", "Nb", "Te", "Te", "Te", "Nb", "Te", "Te", "Te"], "positions_angstrom": [[0.0, 0.0, 9.524], [1.85, 2.799, 9.435], [1.85, 1.008, 11.43], [0.0, 2.08, 7.519], [1.85, 7.724, 11.529], [0.0, 7.005, 9.614], [0.0, 8.796, 7.618], [1.85, 5.421, 8.114], [0.0, 4.383, 10.935], [1.85, 3.089, 16.396], [0.0, 5.889, 16.306], [0.0, 4.098, 18.302], [1.85, 5.169, 14.391], [1.85, 1.01, 18.401], [0.0, 0.29, 16.485], [0.0, 2.081, 14.49], [0.0, 8.51, 14.985], [1.85, 7.473, 17.806]], "layer": [0, 0, 0, 0, 0, 0, 0, 0, 0, 1, 1, 1, 1, 1, 1, 1, 1, 1]}, "structure": {"lattice_angstrom": [[3.6282, 0.0, 0.0], [-1.8141, 9.707, 0.0], [0.0, 0.0, 25.92]], "symbols": ["Nb", "Nb", "Te", "Te", "Te", "Nb", "Te", "Te", "Te", "Nb", "Nb", "Te", "Te", "Te", "Nb", "Te", "Te", "Te"], "positions_angstrom": [[0.0, -0.023, 9.596], [1.814, 2.748, 9.526], [1.814, 0.976, 11.518], [0.0, 2.045, 7.575], [1.814, 7.635, 11.616], [0.0, 6.922, 9.693], [0.0, 8.655, 7.648], [1.814, 5.34, 8.153], [0.0, 4.335, 11.015], [1.814, 3.082, 16.324], [0.0, 5.843, 16.227], [0.0, 4.11, 18.272], [1.814, 5.131, 14.304], [1.814, 1.014, 18.345], [0.0, 0.31, 16.394], [0.0, 2.083, 14.402], [0.0, 8.431, 14.905], [1.814, 7.426, 17.767]], "layer": [0, 0, 0, 0, 0, 0, 0, 0, 0, 1, 1, 1, 1, 1, 1, 1, 1, 1]}, "run_times": ["r²SCAN+rVV10 relaxation of the lattice in the DFT code, 2 runs (18 atoms): 332 to 628 s each on 16 vCPUs (AMD EPYC).", "r²SCAN+rVV10 relaxation, 3 runs (9 to 18 atoms): 27 to 135 s each on 16 vCPUs (AMD EPYC).", "r²SCAN+rVV10 single points, 9 runs (18 atoms): 152 to 702 s each on 16 vCPUs (AMD EPYC, Intel Xeon).", "r²SCAN+rVV10 band edges, 2 runs (9 to 18 atoms): 23 to 36 s each on 16 vCPUs (AMD EPYC)."]}